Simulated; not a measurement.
{"formula": "KCuF3", "space_group": "I4/mcm", "property": "relaxed structure and ground state", "method": {"name": "r²SCAN0", "program": "dft", "in_general": "The crystal is relaxed with density functional theory in a plane-wave PAW code, using r²SCAN0, a hybrid of r²SCAN with a quarter of exact exchange, with spin. DFT starts from a learned potential's guess (PET-MAD or PET-OMat) where that lies near the starting structure, and from the starting structure too where the guess goes far. A few collinear magnetic orders are tried wherever a moment survives, and the relaxation keeps the starting symmetry unless such an order lowers it. All this is at 0 K, for perfectly ordered crystals, without zero-point energy, spin–orbit coupling, a Hubbard U or long-range dispersion forces. Here r²SCAN relaxes each crystal first and searches its magnetic orders. r²SCAN0 then relaxes it again on a coarser k-mesh, and its energy is corrected to the usual mesh by the change that r²SCAN shows between the two. In HSE06, where we tested it, that leaves an error of about 2 meV per atom in an insulator, and up to 20 in a metal. Where both functionals give a crystal no moments and a gap of over 0.15 eV, and r²SCAN shows that the coarser mesh displaces its structure, that is corrected in the same way."}, "structure": {"cell": {"a": 5.804, "c": 7.801}, "sites": [["K", "4a", 0, 0, 0.25], ["Cu", "4d", 0, 0.5, 0], ["F", "4b", 0, 0.5, 0.25], ["F", "8h", 0.2284, 0.7284, 0]], "relaxed_in": "r²SCAN0", "starting_structure": "a measured one from the Crystallography Open Database", "before_relaxation": {"space_group": "I4/mcm", "cell": {"a": 5.86, "c": 7.853}, "sites": [["K", "4a", 0, 0, 0.25], ["Cu", "4d", 0, 0.5, 0], ["F", "4b", 0, 0.5, 0.25], ["F", "8h", 0.223, 0.723, 0]]}}, "values": {"volume_Å3_per_atom": 13.14, "density_g_per_cm3": 4.04, "formation_energy_eV_per_atom": -2.585, "band_gap_eV": 6.16, "least_direct_gap_eV": 6.24, "magnetic_order": "antiferromagnetic", "net_spin_moment_μB_per_formula_unit": 0.0, "largest_atomic_spin_moment_μB": 0.84}, "measured": ["Measured at an unlisted temperature: a = 5.860 Å and c = 7.853 Å (Physics and Chemistry of Minerals 23, 141, 1996; COD 9006349). The relaxed volume is 2.5% smaller. In the measured cell, the relaxed fractional coordinates put every atom within 0.05 Å of its measured place."], "notes_on_the_results": {"notes": ["Relaxed KCuF₃: space group I4/mcm, 10 atoms in the primitive cell, 13.14 Å³ per atom, 4.04 g/cm³", "Neighbours: K has 12 F (8 at 2.84 and 4 at 2.90 Å) [KF₁₂ cuboctahedron]. Cu has 6 F (2 at 1.87, 2 at 1.95 and 2 at 2.23 Å) [CuF₆ octahedron, uneven bonds]. F1 has 2 Cu at 1.95 Å (180° apart) and 4 K at 2.90 Å. F2 has 2 Cu at 1.87 and 2.23 Å (180° apart) and 4 K at 2.84 Å. The shortest K–Cu distance is 3.50 Å, K–K 3.90 Å and Cu–Cu 3.90 Å.", "Formation energy: −2.585 eV per atom, from bcc K (space group Im-3m), fcc Cu (space group Fm-3m) and F₂ molecules.", "Magnetism: antiferromagnetic, with no net moment. Spins are opposed in all of the Cu–Cu pairs at 3.90 Å and in none at 4.10 Å. The spins form alternating (001) layers, 3.9 Å apart. The pairs that F bridges at over 140° are Cu–F–Cu at 3.90 Å (180°), all opposed; and Cu–F–Cu at 4.10 Å (180°), all parallel. The moments within atomic spheres, whose radii are about 0.4 of each atom's shortest bond and so grow with it, are Cu ±0.84, F2 ±0.04 μB. r²SCAN searched the magnetic orders from eight collinear starts, and its best with opposed spins was then relaxed in r²SCAN0, as were parallel spins. In r²SCAN0 it lies 18.1 meV per Cu below them. In r²SCAN itself, the best order with opposed spins lies 52 meV per Cu below parallel spins.", "r²SCAN had relaxed the crystal to 13.27 Å³ per atom.", "Band gap (r²SCAN0): 6.16 eV, indirect. The least direct gap is 6.24 eV. That is in the zone of the magnetic cell, which is twice as large as the crystal's primitive cell and folds its bands. On this structure r²SCAN's gap is 1.27 eV, and its least direct gap is 1.37 eV."]}, "run_times": {"this_calculation": ["r²SCAN single point, 15 runs: from 6 s (10 atoms, 108 k-points, spin-polarised, light settings) to 17 s (10 atoms, 8×8×8 k-mesh, spin-polarised) on 4 vCPUs, summing to 2.6 min.", "r²SCAN single point, 3 runs (20 atoms, spin-polarised): from 5 s to 12 s (both of those: 150 k-points) on 16 vCPUs (AMD EPYC), summing to 28 s.", "r²SCAN relaxation, 2 runs (spin-polarised): 8 s (20 atoms, 36 k-points, 6 steps) and 12 s (10 atoms, 7×7×7 k-mesh, 8 steps) on 16 vCPUs (AMD EPYC).", "r²SCAN0 single point, 2 runs (spin-polarised): 28 s (10 atoms, 4×4×4 k-mesh) and 41 s (20 atoms, 32 k-points) on 16 vCPUs (Intel Xeon).", "PBEsol+U single point, 4 runs (spin-polarised): from 5 s (10 atoms, 16 k-points) to 7 s (20 atoms, 8 k-points) on 4 vCPUs (Intel Xeon), summing to 24 s.", "PBEsol+U search for the lowest filling of the orbitals, 2 runs (spin-polarised, light settings): 4 s (10 atoms, 16 k-points) and 9 s (20 atoms, 8 k-points) on 4 vCPUs (Intel Xeon).", "r²SCAN0 single point, 2 runs (spin-polarised): 51 s (10 atoms, 4×4×4 k-mesh) and 3.0 min (20 atoms, 32 k-points) on 16 vCPUs (Intel Xeon).", "r²SCAN0 relaxation, 2 runs (spin-polarised, 5 steps): 59 s (10 atoms, 4×4×4 k-mesh) and 75 s (20 atoms, 32 k-points) on 16 vCPUs (AMD EPYC).", "r²SCAN single point with band energies, 2 runs (20 atoms, 150 k-points, spin-polarised): 11 s (bands at 27 k-points) and 12 s (bands at 45 k-points) on 16 vCPUs (AMD EPYC).", "r²SCAN0 single point with band energies (20 atoms, 32 k-points, bands at 2 k-points, spin-polarised): 37 s on 16 vCPUs (AMD EPYC).", "Together these used 2.6 vCPU-hours."]}}